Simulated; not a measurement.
{"formula": "Ti3O", "space_group": "P312", "property": "Bader charges", "method": {"name": "r²SCAN, with Bader's analysis of the density", "program": "our DFT code", "known_error": "In our tests on over 100 crystals, our DFT code's and VASP's mean charges of an element differed by 0.01 e in the median, and by about 0.3 e at most, in perchlorates, where our DFT code's match a calculation with all the electrons."}, "notes": ["A Bader charge is not an oxidation state: in a salt it's usually smaller, and in an alloy it also counts how the atoms share the space.", "Our own script averages the atoms' charges, and gives any maximum of the density on a bond between two like atoms of a non-metal or metalloid to those atoms.", "Electrons between the atoms, as in an electride, count as an atom's unless the density has a maximum there.", "The remaining notes are on the crystal's structure and ground state.", "A real form can lie above another if it is made at high pressure or temperature. DFT can also misrank two forms, as r²SCAN puts rutile above anatase, and hcp Co above bcc."], "caution": "The crystal's structure or ground state is in some doubt; see the notes after the results.", "values": {"mean_charges_e": {"Ti": 0.5, "O": -1.49}, "mean_basin_volumes_Å3": {"Ti": 14.7, "O": 10.0}}, "structure": {"cell": {"a": 5.131, "c": 14.221}, "sites": [["Ti", "6l", 0.0066, 0.3339, 0.9117], ["Ti", "6l", 0.3334, 0.0052, 0.5787], ["Ti", "6l", 0.3338, 0.0062, 0.2447], ["O", "1a", 0, 0, 0], ["O", "1c", "1/3", "2/3", 0], ["O", "2g", 0, 0, 0.3332], ["O", "2i", "2/3", "1/3", 0.3331]], "relaxed_in": "r²SCAN", "starting_structure": "a calculated one from the Materials Project"}, "ground_state": {"method": "r²SCAN", "program": "our DFT code", "energy_above_hull_meV_per_atom": 10, "magnetic_order": "none"}, "notes_on_the_results": {"notes": ["The remaining notes are on the crystal's structure and ground state.", "The crystal lies 10 meV per atom above another structure of this formula, one from our own calculations in space group Cmmm."]}, "run_times": {"this_property": ["Our DFT code, r²SCAN single point with Bader charges (24 atoms, 324 k-points): 39 s on 16 vCPUs (AMD EPYC)."]}}